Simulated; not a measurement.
{"material": "amorphous SiO₂/largely crystalline HfO₂ with an oxide layer of 50% La and 50% Pa", "family": "dipole layers between amorphous silica and largely crystalline hafnia", "design": {"dopant": "La", "codopant": "Pa", "share": 50}, "added_cations_1e14_per_cm2": {"La": 3.63, "Pa": 3.63}, "method": "Learned potentials made this structure. NEP89 quenched the two films, and PET-MAD relaxed them, and then, with every mass set to 25 u, melted the middle of the stack at 5000 K, held it at 3200 K for 4.5 ps, cooled it to 1400 K in 9 ps and then to 100 K, and relaxed it. r²SCAN at 500 eV (PAW, Γ point, dipole correction) then relaxed it for up to 12 steps, towards 0.12 eV/Å. Atoms tagged 0 stayed where the potentials put them, and those tagged 2 moved as one body. The undoped stacks' and crystalline oxides' values were calculated beforehand in the DFT code, with the same PAW files. A threshold shift is the vacuum step of a blank, which is the same stack with a layer of HfO₂, less this stack's.", "check_against_measurements": "This method missed its check: for six elements, differences between mean shifts were 0.32 V off, where 0.25 was allowed and predicting no change gives 0.44. That supports a large change's direction, and not its size. The other quantities are unchecked. No measured shift was compared for Pa.", "limits": "There is no silicon channel, gate metal or fixed charge, and the layer was put at the interface by hand. The potentials have no explicit long-range electrostatics. PET-MAD's energies favour large dipoles more than r²SCAN's do, so it probably exaggerates differences between layers. The slab's free faces can set its gap. The melt's height is fixed by an assumed volume for each oxide, which the added thickness mostly repeats.", "note": "This is one small glass. Its step scatters from glass to glass by 0.6 to 1.2 V, depending on the layer, so only the mean of many is a prediction. A state's shares are as the DFT code divides it among the atoms, and another division would give other shares.", "zero_of_the_shifts": "The blank only adds HfO₂ to HfO₂, which should shift nothing, yet its vacuum step lies 0.26 ± 0.05 V from that of the stack with no layer, for an unknown cause. So the zero of these shifts is unsure by about that much, and those from the blank were mostly more negative than the measured ones.", "threshold_shift_of_all_cells_V": {"mean": -0.387, "standard_error": 0.07, "cells": 128, "mean_from_the_stack_with_no_layer": -0.122}, "r2SCAN": {"vacuum_step_hafnia_less_silica_eV": -0.18, "slab_gap_eV": 2.932, "highest_filled_state_shares": {"Si": 0.0, "O": 0.95, "Hf": 0.04, "Pa": 0.0, "La": 0.0}, "lowest_empty_state_shares": {"Si": 0.0, "O": 0.08, "Hf": 0.0, "Pa": 0.91, "La": 0.0}, "threshold_shift_V": -1.238, "largest_force_left_eV_per_angstrom": 0.051, "dopants": {"La": {"effective_coordination_number": 5.92, "oxygen_bond_angstrom": 2.47, "share_of_its_oxygens_on_Si": 0.39, "share_of_its_oxygens_on_Hf": 0.61}, "Pa": {"effective_coordination_number": 5.83, "oxygen_bond_angstrom": 2.181, "share_of_its_oxygens_on_Si": 0.27, "share_of_its_oxygens_on_Hf": 0.59}}, "Si_O_Si_bridges": 42, "oxygens_on_one_Si": 12, "O_O_bonds": 0}, "structure_from_the_learned_potentials": {"cell_angstrom": [10.5, 10.5, 30.0], "elements": "Si O O Si Si Si Si O O Si Si O Si O O O O O O Si O O Si O O O O Si O Si O Si O O O O O O Si O O O Si O Si O Si Si O Si O Si Si O O Si O O O O O O O Si O Si O O O O O O O O O Hf Hf Hf O O O Hf O Hf O Hf O Hf Hf Hf O O O Hf O O Hf Hf O O Hf Hf O O O Hf O O Hf O O Hf O O O O O Hf Hf O O Hf O O Hf O O Hf Hf O O O O O O O O O O O Hf O O O O O O O O O Pa La O O O O O Pa O O O Pa La O La Pa La O", "tags": "000110000011010101110110011001011111011101001111100011011110010010101010121212222212222122112112112121211122111211212122112212222111211211211122111111111111111111111111", "positions_angstrom": [[0.76, 0.581, 6.139], [4.452, 4.374, 8.305], [8.65, 3.185, 7.028], [3.727, 0.08, 13.518], [9.845, 5.207, 10.594], [4.683, 7.5, 6.838], [5.706, 1.906, 6.232], [0.191, 9.733, 6.846], [2.17, 0.05, 5.487], [8.631, 1.666, 6.439], [6.067, 8.598, 10.23], [4.615, 7.897, 10.654], [9.533, 9.768, 7.988], [8.597, 5.196, 11.617], [4.379, 6.017, 6.226], [0.545, 4.406, 11.397], [1.183, 1.844, 7.064], [1.654, 1.956, 11.223], [9.765, 2.164, 12.264], [8.514, 2.017, 13.303], [5.341, 3.475, 5.967], [5.726, 9.938, 9.332], [2.985, 2.672, 17.019], [3.704, 10.429, 7.742], [3.813, 7.754, 8.194], [2.515, 9.673, 12.943], [10.275, 6.701, 10.044], [9.352, 4.511, 7.632], [2.787, 3.875, 6.328], [0.688, 2.926, 12.09], [4.206, 8.718, 5.848], [8.163, 5.195, 13.225], [10.289, 9.461, 9.455], [6.719, 5.849, 13.428], [8.988, 1.262, 14.675], [9.702, 9.355, 16.259], [7.197, 1.58, 5.689], [6.861, 9.116, 11.568], [3.297, 4.283, 9.471], [3.717, 3.549, 10.854], [8.646, 0.603, 7.682], [3.804, 1.487, 12.668], [1.56, 3.396, 7.276], [2.054, 3.38, 8.821], [3.381, 7.403, 9.696], [1.448, 3.045, 13.518], [1.506, 4.052, 14.811], [3.272, 2.023, 11.241], [2.021, 8.162, 10.134], [7.62, 7.162, 7.987], [9.89, 1.242, 5.446], [4.726, 0.668, 8.772], [6.782, 10.07, 12.906], [3.364, 0.189, 15.094], [8.622, 8.436, 7.984], [0.376, 8.212, 10.356], [6.947, 7.382, 9.508], [3.911, 1.173, 10.032], [5.2, 9.935, 13.324], [9.582, 4.357, 9.228], [0.354, 4.46, 6.997], [0.261, 8.333, 11.959], [4.675, 0.869, 5.512], [4.265, 4.461, 6.681], [7.339, 1.085, 12.626], [3.661, 10.243, 6.116], [3.007, 5.827, 9.894], [8.454, 5.859, 7.403], [10.164, 3.568, 18.818], [5.608, 1.663, 7.849], [8.083, 3.545, 13.715], [6.298, 7.531, 7.1], [4.659, 8.598, 16.886], [6.497, 1.633, 24.552], [10.038, 8.588, 20.913], [5.059, 1.632, 23.026], [6.211, 1.628, 18.579], [10.314, 5.127, 23.022], [6.171, 10.381, 22.739], [8.942, 5.126, 24.49], [3.645, 6.887, 22.547], [10.309, 1.632, 23.023], [5.003, 10.315, 18.803], [5.056, 8.633, 23.032], [3.643, 10.385, 22.544], [7.644, 10.38, 24.124], [8.903, 3.372, 22.539], [3.637, 6.877, 20.471], [7.647, 6.88, 24.124], [7.648, 3.377, 24.122], [0.144, 3.647, 15.587], [2.328, 6.923, 18.872], [3.686, 8.637, 24.504], [0.907, 5.29, 19.086], [7.64, 6.941, 18.536], [8.897, 6.882, 22.539], [3.715, 10.325, 20.508], [8.627, 10.329, 20.355], [1.245, 8.632, 24.551], [10.044, 5.166, 20.824], [2.394, 6.882, 24.128], [8.676, 3.394, 20.378], [6.18, 3.38, 22.731], [10.241, 10.221, 19.075], [2.325, 8.639, 20.725], [3.653, 3.443, 20.399], [0.931, 3.38, 22.731], [6.503, 5.128, 24.552], [8.016, 10.311, 16.218], [4.812, 8.66, 20.935], [7.483, 1.576, 20.329], [2.396, 3.38, 24.125], [6.974, 1.621, 16.631], [7.559, 10.352, 18.377], [0.923, 6.882, 22.738], [7.16, 8.522, 16.61], [0.921, 10.383, 22.738], [8.739, 6.946, 20.375], [2.392, 10.383, 24.128], [8.938, 8.632, 24.494], [4.297, 1.749, 17.264], [6.31, 8.593, 18.467], [3.687, 1.632, 24.5], [3.652, 3.378, 22.543], [3.528, 10.183, 17.127], [6.172, 6.883, 22.74], [1.25, 5.129, 24.551], [10.308, 8.632, 23.024], [5.063, 5.129, 23.027], [7.494, 8.656, 20.338], [5.15, 3.427, 18.96], [10.226, 7.015, 18.933], [8.894, 10.382, 22.537], [2.34, 5.045, 20.498], [7.544, 5.113, 20.331], [6.498, 8.631, 24.554], [4.752, 1.604, 20.859], [4.804, 5.154, 20.926], [1.245, 1.635, 24.553], [1.886, 8.93, 17.081], [1.093, 8.633, 19.192], [1.858, 1.464, 16.879], [3.691, 5.131, 24.496], [8.937, 1.627, 24.497], [2.198, 1.896, 20.482], [9.707, 1.389, 17.185], [0.89, 8.161, 14.696], [5.31, 5.68, 16.654], [2.835, 3.665, 15.736], [3.671, 7.405, 14.26], [8.794, 3.125, 16.534], [0.761, 0.002, 15.187], [2.5, 3.486, 18.377], [2.411, 10.4, 18.937], [8.078, 5.03, 16.618], [1.726, 5.564, 14.319], [9.993, 1.685, 20.813], [6.329, 5.225, 18.426], [9.257, 5.971, 14.109], [0.971, 5.658, 17.084], [7.639, 3.232, 18.513], [1.941, 7.537, 13.138], [9.719, 6.912, 16.142], [7.479, 9.476, 14.238], [3.042, 6.644, 16.582], [0.802, 1.609, 18.969], [5.987, 7.416, 14.823], [5.04, 6.98, 18.982]]}, "structure_after_r2SCAN": {"cell_angstrom": [10.5, 10.5, 30.0], "elements": "Si O O Si Si Si Si O O Si Si O Si O O O O O O Si O O Si O O O O Si O Si O Si O O O O O O Si O O O Si O Si O Si Si O Si O Si Si O O Si O O O O O O O Si O Si O O O O O O O O O Hf Hf Hf O O O Hf O Hf O Hf O Hf Hf Hf O O O Hf O O Hf Hf O O Hf Hf O O O Hf O O Hf O O Hf O O O O O Hf Hf O O Hf O O Hf O O Hf Hf O O O O O O O O O O O Hf O O O O O O O O O Pa La O O O O O Pa O O O Pa La O La Pa La O", "tags": "000110000011010101110110011001011111011101001111100011011110010010101010121212222212222122112112112121211122111211212122112212222111211211211122111111111111111111111111", "positions_angstrom": [[0.76, 0.581, 6.139], [4.452, 4.374, 8.305], [8.65, 3.185, 7.028], [3.763, 0.284, 13.387], [9.87, 5.291, 10.527], [4.683, 7.5, 6.838], [5.706, 1.906, 6.232], [0.191, 9.733, 6.846], [2.17, 0.05, 5.487], [8.631, 1.666, 6.439], [6.061, 8.605, 10.217], [4.6, 7.91, 10.65], [9.533, 9.768, 7.988], [8.6, 5.368, 11.499], [4.379, 6.017, 6.226], [0.569, 4.499, 11.309], [1.183, 1.844, 7.064], [1.652, 2.03, 11.165], [9.692, 2.316, 12.042], [8.454, 2.211, 13.102], [5.341, 3.475, 5.967], [5.704, 9.931, 9.311], [2.938, 3.078, 16.745], [3.704, 10.429, 7.742], [3.813, 7.754, 8.194], [2.534, 9.899, 12.808], [10.306, 6.762, 9.933], [9.352, 4.511, 7.632], [2.787, 3.875, 6.328], [0.653, 3.013, 11.976], [4.206, 8.718, 5.848], [7.906, 5.374, 12.993], [10.286, 9.515, 9.441], [6.384, 5.842, 12.993], [8.964, 1.522, 14.483], [9.708, 9.663, 16.039], [7.197, 1.58, 5.689], [6.888, 9.173, 11.505], [3.275, 4.332, 9.441], [3.722, 3.648, 10.823], [8.646, 0.603, 7.682], [3.843, 1.71, 12.608], [1.56, 3.396, 7.276], [2.054, 3.38, 8.821], [3.371, 7.428, 9.683], [1.304, 3.11, 13.462], [1.399, 4.348, 14.557], [3.272, 2.132, 11.178], [2.03, 8.224, 10.112], [7.62, 7.162, 7.987], [9.89, 1.242, 5.446], [4.726, 0.668, 8.772], [6.789, 10.24, 12.762], [3.383, 0.485, 14.93], [8.622, 8.436, 7.984], [0.374, 8.263, 10.317], [6.933, 7.388, 9.497], [3.914, 1.231, 10.005], [5.206, 10.112, 13.144], [9.582, 4.357, 9.228], [0.354, 4.46, 6.997], [0.264, 8.383, 11.911], [4.675, 0.869, 5.512], [4.265, 4.461, 6.681], [7.294, 1.265, 12.42], [3.661, 10.243, 6.116], [2.944, 5.872, 9.831], [8.454, 5.859, 7.403], [10.139, 3.996, 18.56], [5.608, 1.663, 7.849], [8.02, 3.746, 13.523], [6.298, 7.531, 7.1], [4.663, 9.071, 16.7], [6.487, 2.091, 24.294], [10.044, 9.022, 20.642], [5.049, 2.09, 22.768], [6.203, 2.05, 18.376], [10.305, 5.585, 22.764], [6.162, 10.839, 22.481], [8.932, 5.584, 24.232], [3.636, 7.345, 22.288], [10.299, 2.089, 22.765], [4.984, 10.783, 18.585], [5.047, 9.091, 22.774], [3.634, 10.843, 22.285], [7.635, 10.838, 23.866], [8.894, 3.83, 22.28], [3.611, 7.332, 20.226], [7.637, 7.337, 23.866], [7.638, 3.834, 23.864], [-0.004, 4.21, 15.345], [2.251, 7.393, 18.683], [3.676, 9.095, 24.246], [0.882, 5.727, 18.835], [7.548, 7.337, 18.375], [8.888, 7.34, 22.281], [3.685, 10.79, 20.268], [8.613, 10.754, 20.112], [1.235, 9.09, 24.293], [10.058, 5.621, 20.568], [2.385, 7.34, 23.87], [8.68, 3.817, 20.127], [6.17, 3.838, 22.472], [10.224, 10.693, 18.832], [2.309, 9.109, 20.498], [3.631, 3.868, 20.156], [0.921, 3.837, 22.473], [6.493, 5.586, 24.294], [8.02, 10.631, 16.022], [4.8, 9.11, 20.662], [7.487, 1.998, 20.089], [2.386, 3.837, 23.867], [6.962, 1.984, 16.401], [7.533, 10.745, 18.154], [0.914, 7.339, 22.48], [7.172, 8.846, 16.429], [0.912, 10.84, 22.479], [8.712, 7.367, 20.13], [2.382, 10.841, 23.87], [8.928, 9.09, 24.236], [4.277, 2.2, 16.969], [6.266, 9.009, 18.247], [3.678, 2.09, 24.242], [3.643, 3.836, 22.284], [3.536, 10.652, 16.949], [6.162, 7.34, 22.482], [1.241, 5.587, 24.293], [10.299, 9.09, 22.766], [5.054, 5.587, 22.769], [7.494, 9.09, 20.124], [5.108, 3.836, 18.707], [10.169, 7.447, 18.645], [8.884, 10.84, 22.279], [2.335, 5.469, 20.215], [7.561, 5.526, 20.122], [6.488, 9.089, 24.296], [4.766, 2.054, 20.608], [4.808, 5.604, 20.641], [1.235, 2.093, 24.294], [1.882, 9.408, 16.864], [1.038, 9.085, 18.996], [1.83, 1.855, 16.61], [3.681, 5.588, 24.238], [8.928, 2.084, 24.239], [2.206, 2.33, 20.258], [9.679, 1.847, 16.969], [1.071, 8.274, 14.6], [5.274, 6.075, 16.437], [2.746, 4.069, 15.473], [3.773, 7.593, 14.079], [8.688, 3.493, 16.283], [0.821, 0.214, 14.966], [2.445, 3.855, 18.121], [2.359, 10.872, 18.72], [7.983, 5.409, 16.49], [1.617, 5.738, 13.785], [10.0, 2.146, 20.554], [6.285, 5.625, 18.256], [8.656, 6.387, 14.007], [1.013, 6.094, 16.842], [7.591, 3.652, 18.281], [2.089, 7.72, 12.959], [9.691, 7.235, 15.951], [7.525, 9.715, 14.079], [3.054, 7.207, 16.426], [0.803, 2.058, 18.726], [6.158, 7.43, 14.612], [4.964, 7.392, 18.705]]}, "run_times": ["melt and quench of 2 cells with the learned potential PET-MAD, 64 runs (168 atoms): 1,933 to 6,230 s each on 4 vCPUs (AMD EPYC, Intel Xeon).", "r²SCAN relaxation, 128 runs (168 atoms): 371 to 2,107 s each on 16 vCPUs (AMD EPYC, Intel Xeon).", "HSE06 single point, 4 runs (168 atoms): 621 to 896 s each on 16 vCPUs (AMD EPYC, Intel Xeon)."]}